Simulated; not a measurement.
{"formula": "Sr2Ca(BO3)2", "space_group": "C2/m", "property": "orbital make-up of the electronic states", "method": {"name": "r²SCAN, with Löwdin's projections of the states", "program": "our DFT code", "known_error": "In our tests on 61 crystals, our DFT code and VASP agreed within 0.05 eV on a centre and 1 point on a share nine times in ten, but another choice of orbitals often changes a share by 10 to 60% of itself, and typically moves a centre by 0.1 eV, or by 0.3 for an early metal's d and 0.7 for a metal's p."}, "notes": ["Our DFT code projects the states on free atoms' orbitals, made orthogonal by Löwdin's method, and our own script averages over energy, so counts and shares are approximate.", "A shell's centre is the mean energy of the middle 80% of its filled states, over all its element's atoms, and its marks are the means around their 10% and 90% points. Its count includes its share of the bonds, so a formally empty shell has one too.", "What a shell has below the lowest energy that is counted, as in the 2s bands of N, O and F, is left out, so its count can be short.", "Energies are from the valence-band top, and states are counted down to −12 eV. A shell may have gaps between its marks, so its centre is a mean and needn't be a level. Weight in a distant band can pull a mark far out, and the centre too.", "The shares of the highest filled and the lowest empty state are means over any states that are degenerate with them. Those within 0.3 eV can differ, since a flatter band nearby can outweigh that state.", "The rest of the states lies in shells that aren't named, such as most elements' outer s, or in no orbital, as between the atoms. At the lowest empty state it is so large that the named shells are a poor description. Most metals' empty p shells aren't projected on, so their neighbours' counts and shares take in part of that weight.", "The empty d shells of Sr and Ca are projected on for the shares, and not for the counts.", "The d shells of Sr and Ca are wide enough to take in part of the neighbours' states, so their weight in the filled states can be too high.", "The remaining notes are on the crystal's structure and ground state.", "The gap in r²SCAN is typically 20 to 30% too narrow, by our tests."], "structure": {"cell": {"a": 9.281, "b": 5.287, "c": 6.437, "beta": 119.08}, "sites": [["Sr", "4i", 0.2048, 0, 0.6831], ["Ca", "2a", 0, 0, 0], ["B", "4i", 0.4513, 0, 0.2524], ["O", "4i", 0.2827, 0, 0.1508], ["O", "8j", 0.0387, 0.2752, 0.2984]], "relaxed_in": "r²SCAN", "starting_structure": "a calculated one, made by putting other elements into a structure from the Materials Project or the Crystallography Open Database and relaxing it with the learned potential PET-OMat"}, "values": {"filled_shells": {"B 2p": {"electrons_per_atom": 1.0, "centre_eV": -4.12, "lower_mark_eV": -4.7, "upper_mark_eV": -3.0}, "O 2p": {"electrons_per_atom": 5.1, "centre_eV": -2.4, "lower_mark_eV": -5.0, "upper_mark_eV": -0.6}}, "shares_within_0.3_eV_of_the_valence_band_top_percent": {"O 2p": 96, "Sr 4d": 2, "Ca 3d": 1, "the rest": 1}, "shares_within_0.3_eV_of_the_conduction_band_bottom_percent": {"Sr 4d": 36, "Ca 3d": 15, "O 2p": 8, "B 2p": 4, "the rest": 39}, "shares_of_the_highest_filled_state_percent": {"O 2p": 99, "the rest": 1}, "shares_of_the_lowest_empty_state_percent": {"Sr 4d": 32, "Ca 3d": 14, "O 2p": 6, "B 2p": 3, "the rest": 45}}, "ground_state": {"method": "r²SCAN", "program": "our DFT code", "energy_above_hull_meV_per_atom": 4, "magnetic_order": "none"}, "run_times": {"this_property": ["Our DFT code, r²SCAN single point with density of states, 2 runs (11 atoms, 6×6×6 k-mesh, 13×13×13 k-mesh for the density of states): 26 s each on 16 vCPUs (AMD EPYC).", "Of these, the runs added for the analysis of the shells (methods run: r²SCAN) used 6.9 vCPU-minutes.", "Of these, the runs added for the analysis of the band edges (methods run: r²SCAN) used 6.9 vCPU-minutes.", "A calculation may also rest on runs that weren't added for it."]}}